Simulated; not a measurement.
{"formula": "Nb6Mo5Ge", "space_group": "Immm", "property": "relaxed structure and formation energy", "method": {"name": "r²SCAN", "program": "dft", "known_error": "On alloys and other crystals with few anions or none in our tests, it missed measured formation enthalpies by 0.05 eV per atom and volumes by 1.5% on average. Its competing phases and elements may have used any of our builds. Put on one zero, their energies agreed within 0.13 meV per atom in nine of ten, but about one magnetic run in fifty ended in another state."}, "notes": ["A learned potential took the relaxation's first steps, and DFT finished it. No distortion of lower symmetry was looked for, except any that an order of spins or orbitals brings, so the crystal may be unstable against one.", "The hull is built from a list of measured and predicted phases of these elements, in the same method. Most of those were relaxed by a learned potential and then loosely by DFT, which in a few left the potential's cell as it was.", "In our tests the cohesive energies of 22 transition metals missed by 0.4 eV per atom on average, and a compound carries its elements' errors in proportion.", "The states at the Fermi level are averaged over about 0.1 eV.", "A label such as Nb1 counts that element's sites, in the structure's order.", "The formation energy is relative to bcc Nb, bcc Mo and diamond Ge.", "Our list of phases has no other structure of this formula, so none was compared."], "values": {"formation_energy_eV_per_atom": -0.158, "energy_above_hull_meV_per_atom": 69, "cohesive_energy_eV_per_atom": 6.04, "band_gap_eV": 0.0, "states_at_fermi_level_per_eV_per_atom": 0.54, "unenhanced_sommerfeld_coefficient_mJ_per_K2_per_mol_of_atoms": 1.28, "density_g_per_cm3": 9.21, "volume_Å3_per_atom": 16.68, "magnetic_order": "none", "dimensions_of_bonding": 3, "is_polar": false, "nearest_neighbours_Å": {"Nb–Mo": 2.75, "Nb–Ge": 2.82}, "neighbours": {"Nb1": "6 Mo (2 at 2.75, 2 at 2.76 and 2 at 2.78 Å), 2 Ge at 2.82 Å and 6 Nb (1 at 3.12, 4 at 3.23 and 1 at 3.35 Å)", "Nb2": "7 Mo at 2.76 to 2.83 Å, 1 Ge at 2.82 Å and 6 Nb at 3.18 to 3.27 Å", "Mo1": "8 Nb (4 at 2.75 and 4 at 2.80 Å), 4 Mo at 3.23 Å and 2 Ge at 3.23 Å", "Mo2": "8 Nb (2 at 2.76 and 6 at 2.78 Å) and 6 Mo (4 at 3.23 and 2 at 3.25 Å)", "Mo3": "8 Nb (2 at 2.76, 4 at 2.80 and 2 at 2.83 Å), 2 Ge at 3.16 Å and 4 Mo (2 at 3.23 and 2 at 3.25 Å)", "Ge": "8 Nb at 2.82 Å and 6 Mo (4 at 3.16 and 2 at 3.23 Å)"}, "lowest_mixture_of_other_formulas": [{"formula": "Nb4Mo5", "space_group": "P-3m1", "share_of_atoms": 0.75, "formation_energy_eV_per_atom": -0.133, "structure_is_by_analogy": true}, {"formula": "Nb2Ge", "space_group": "Pnma", "share_of_atoms": 0.25, "formation_energy_eV_per_atom": -0.511, "structure_is_from": "Alexandria"}], "energy_above_that_mixture_meV_per_atom": 69}, "structure": {"cell": {"a": 4.54, "b": 6.465, "c": 13.64}, "sites": [["Nb", "4g", 0, 0.2411, 0], ["Nb", "8l", 0, 0.2527, 0.3316], ["Mo", "2b", 0, 0.5, 0.5], ["Mo", "4i", 0, 0, 0.1686], ["Mo", "4j", 0.5, 0, 0.3393], ["Ge", "2c", 0.5, 0.5, 0]], "relaxed_in": "r²SCAN", "before_relaxation": {"source": "a calculated one from the Alexandria database", "space_group": "Immm", "cell": {"a": 4.569, "b": 6.51, "c": 13.685}, "sites": [["Nb", "4g", 0, 0.2413, 0], ["Nb", "8l", 0, 0.2526, 0.3317], ["Mo", "2b", 0, 0.5, 0.5], ["Mo", "4i", 0, 0, 0.1685], ["Mo", "4j", 0.5, 0, 0.3385], ["Ge", "2c", 0.5, 0.5, 0]]}}, "notes_on_the_results": {"notes": ["No lower state came from starting with parallel or opposed spins."]}, "run_times": {"relaxation_and_ground_state": ["The learned potential PET-MAD, first guess at the structure, which DFT may not use (12 atoms): 11 s on 4 vCPUs (Intel Xeon).", "r²SCAN single point, 10 runs (12 atoms): from 15 s (160 k-points, light settings) to 39 s (160 k-points, spin-polarised, light settings) on 4 vCPUs, summing to 4.6 min.", "r²SCAN single point (12 atoms, 480 k-points): 9 s on 16 vCPUs (AMD EPYC).", "r²SCAN relaxation (12 atoms, 192 k-points, 4 steps): 10 s on 16 vCPUs (AMD EPYC).", "r²SCAN single point with band energies (12 atoms, 240 k-points, bands at 193 k-points): 14 s on 16 vCPUs (AMD EPYC).", "Together these used 28 vCPU-minutes."]}}